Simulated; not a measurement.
{"formula": "CaScIn", "space_group": "Pnma", "property": "relaxed structure and formation energy", "method": {"name": "r²SCAN", "program": "dft", "known_error": "On alloys and other crystals with few anions or none in our tests, it missed measured formation enthalpies by 0.05 eV per atom and volumes by 1.5% on average. Its competing phases and elements may have used any of our builds. Put on one zero, their energies agreed within 0.13 meV per atom in nine of ten, but about one magnetic run in fifty ended in another state."}, "notes": ["The hull is built from a list of measured and predicted phases of these elements, in the same method. Most of those were relaxed by a learned potential and then loosely by DFT, which in a few left the potential's cell as it was.", "In our tests the cohesive energies of 22 transition metals missed by 0.4 eV per atom on average, and a compound carries its elements' errors in proportion.", "The formation energy is relative to fcc Ca, hcp Sc (ferromagnetic in r²SCAN, unlike the real metal; the moments lower that metal by about 40 meV per Sc atom) and tetragonal In.", "Our list of phases has no other structure of this formula, so none was compared."], "caution": "Some of these results are doubtful; see the notes after them.", "values": {"formation_energy_eV_per_atom": -0.423, "energy_above_hull_meV_per_atom": 49, "cohesive_energy_eV_per_atom": 3.26, "band_gap_eV": 0.0, "states_at_fermi_level_per_eV_per_atom": 0.02, "unenhanced_sommerfeld_coefficient_mJ_per_K2_per_mol_of_atoms": 0.06, "density_g_per_cm3": 3.94, "volume_Å3_per_atom": 28.07, "magnetic_order": "none", "dimensions_of_bonding": 3, "is_polar": false, "nearest_neighbours_Å": {"Sc–In": 2.96, "Ca–In": 3.27}, "neighbours": {"Ca": "5 In (1 at 3.27, 2 at 3.44 and 2 at 3.49 Å), 6 Sc at 3.47 to 3.69 Å and 2 Ca at 3.98 Å [1 more In at 3.98 Å]", "Sc": "4 In (2 at 2.96 and 2 at 2.99 Å) and 6 Ca at 3.47 to 3.69 Å", "In": "4 Sc (2 at 2.96 and 2 at 2.99 Å) and 5 Ca (1 at 3.27, 2 at 3.44 and 2 at 3.49 Å)"}, "shortest_distances_of_other_pairs_Å": {"Sc–Sc": 3.76}, "lowest_mixture_of_other_formulas": [{"formula": "Ca2In", "space_group": "Pnma", "share_of_atoms": 0.5, "formation_energy_eV_per_atom": -0.468, "structure_is_from": "the Materials Project"}, {"formula": "Sc2In", "space_group": "P6_3/mmc", "share_of_atoms": 0.5, "formation_energy_eV_per_atom": -0.477, "structure_is_from": "the Materials Project"}], "energy_above_that_mixture_meV_per_atom": 49}, "structure": {"cell": {"a": 7.728, "b": 4.977, "c": 8.757}, "sites": [["Ca", "4c", 0.0126, 0.25, 0.1952], ["Sc", "4c", 0.1611, 0.25, 0.5755], ["In", "4c", 0.2752, 0.25, 0.902]], "relaxed_in": "r²SCAN", "before_relaxation": {"source": "a calculated one from the Alexandria database", "space_group": "Pnma", "cell": {"a": 6.978, "b": 5.169, "c": 8.996}, "sites": [["Ca", "4c", 0.0069, 0.25, 0.2245], ["Sc", "4c", 0.2046, 0.25, 0.5803], ["In", "4c", 0.2566, 0.25, 0.9125]]}}, "notes_on_the_results": {"notes": ["DFT reaches this structure both by itself and after a learned potential has taken the relaxation's first steps. No distortion of lower symmetry was looked for, except any that an order of spins or orbitals brings, so the crystal may be unstable against one.", "The states at the Fermi level are averaged over about 0.1 eV. Its bands overlap so little that this average may be what gives it most of them, so they and the Sommerfeld coefficient are only rough.", "No moments survive from a start with parallel spins.", "Any gap is under 0.05 eV, as the valence and conduction bands touch or nearly do. They are at most 0.03 eV apart.", "Its bands, in r²SCAN, touch or overlap only slightly, and that functional can close a real gap."]}, "run_times": {"relaxation_and_ground_state": ["The learned potential PET-MAD, first guess at the structure, which DFT may not use (12 atoms): 16 s on 4 vCPUs (AMD EPYC).", "r²SCAN single point, 7 runs (12 atoms): from 12 s (54 k-points, light settings) to 47 s (128 k-points) on 4 vCPUs (Intel Xeon), summing to 3.4 min.", "r²SCAN relaxation (12 atoms, 60 k-points, 5 steps): 10 s on 16 vCPUs (Intel Xeon).", "r²SCAN relaxation, 2 runs (12 atoms): 26 s (45 k-points, 2 steps) and 61 s (36 k-points, 8 steps) on 4 vCPUs (Intel Xeon).", "r²SCAN single point with band energies, 2 runs (12 atoms, 72 k-points): 9 s (bands at 89 k-points) and 31 s (bands at 408 k-points) on 16 vCPUs.", "r²SCAN single point with band energies, 3 runs (12 atoms, 72 k-points): from 12 s (bands at 7 k-points) to 36 s (bands at 15 k-points) on 4 vCPUs (Intel Xeon), summing to 71 s.", "Together these used 38 vCPU-minutes."]}}